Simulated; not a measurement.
{"formula": "C12H10Cl2N2Zn", "space_group": "P-1", "property": "band gap", "method": {"name": "HSE06, without phonons or spin–orbit coupling, but for the values that name the coupling", "program": "dft", "known_error": "In our tests on 150 semiconductors to which it gave 1 to 4 eV, HSE06 missed the measured gap by 0.3 eV on average, and was up to about 1 eV too narrow in ionic ones."}, "notes": ["Coordinates of k are in the reciprocal axes of the conventional cell."], "caution": "The crystal's structure or ground state is in some doubt; see the notes after the results.", "structure": {"cell": {"a": 4.937, "b": 8.301, "c": 14.552, "alpha": 77.52, "beta": 93.57, "gamma": 92.7}, "sites": [["N", "2i", 0.1847, 0.3165, 0.3292], ["N", "2i", 0.1882, 0.6608, 0.1584], ["H", "2i", -0.1184, 0.2173, 0.7369], ["H", "2i", 0.1355, 0.4633, 0.424], ["H", "2i", 0.1119, 0.2792, 0.0588], ["H", "2i", 0.1344, 0.0484, 0.6756], ["H", "2i", 0.2166, 0.1518, 0.2432], ["H", "2i", 0.2423, 0.5578, 0.0442], ["H", "2i", 0.2232, 0.7151, 0.4915], ["H", "2i", 0.2386, 0.0428, 0.8298], ["H", "2i", 0.467, 0.1182, 0.5664], ["H", "2i", 0.4741, 0.096, 0.0783], ["Zn", "2i", 0.422, 0.4944, 0.2498], ["C", "2i", -0.067, 0.6503, 0.5965], ["C", "2i", -0.0596, 0.2261, 0.8087], ["C", "2i", 0.0686, 0.2618, 0.9876], ["C", "2i", 0.0806, 0.9347, 0.6528], ["C", "2i", 0.1135, 0.1746, 0.3027], ["C", "2i", 0.1279, 0.6463, 0.0694], ["C", "2i", 0.1316, 0.7521, 0.5492], ["C", "2i", 0.1386, 0.1294, 0.8612], ["C", "2i", 0.213, 0.1488, 0.9528], ["C", "2i", 0.2144, 0.8977, 0.5782], ["C", "2i", 0.4277, 0.0106, 0.5358], ["C", "2i", 0.4286, 0.059, 0.0117], ["Cl", "2i", 0.3662, 0.635, 0.8425], ["Cl", "2i", 0.5973, 0.6394, 0.3541]], "relaxed_in": "r²SCAN+rVV10", "starting_structure": "a measured one from the Crystallography Open Database"}, "values": {"band_gap_eV": 3.15, "gap_type": "indirect", "valence_top_at": "zone-boundary point k = (0.5, −0.5, 0)", "conduction_bottom_at": "Γ", "least_direct_gap_eV": 3.27, "least_direct_gap_at": "zone-boundary point k = (0.5, −0.5, 0)", "band_gap_with_spin_orbit_eV": 3.15}, "ground_state": {"method": "r²SCAN+rVV10", "program": "dft", "energy_above_hull_meV_per_atom": 200, "band_gap_eV": 2.48, "magnetic_order": "none"}, "notes_on_the_results": {"notes": ["Spin–orbit coupling doesn't change the gap in r²SCAN on this structure, and so is taken not to change HSE06's.", "The remaining notes are on the crystal's structure and ground state.", "The crystal's relaxation moved far from the starting structure.", "Its volume ends 8% smaller and its cell's a ends 7% shorter than in the measured structure from which it began. The calculation leaves out thermal and zero-point expansion."]}, "run_times": {"this_property": ["HSE06 single point with band energies (54 atoms, 24 k-points, bands at 5 k-points): 48 s on 32 vCPUs (AMD EPYC).", "r²SCAN single point, 2 runs (54 atoms): 11 s (24 k-points) and 23 s (80 k-points) on 16 vCPUs (AMD EPYC).", "r²SCAN single point with band energies, 2 runs (54 atoms, 24 k-points): 16 s (bands at 30 k-points) and 28 s (bands at 107 k-points) on 16 vCPUs (AMD EPYC).", "r²SCAN+SOC single point with band energies (54 atoms, 24 k-points, with a search for the band edges over many further k-points): 27 s on 16 vCPUs (AMD EPYC).", "Together these used 54 vCPU-minutes.", "Of these, the runs added for a study of the band edges with spin–orbit coupling (methods run: r²SCAN, r²SCAN+SOC) used 28 vCPU-minutes.", "A calculation may also rest on runs that weren't added for it."]}}